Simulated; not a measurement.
{"material": "amorphous WO₃", "defect": "Mn in place of W", "method": "These results are calculated by density functional theory, in the hybrid HSE06 unless a key names another functional. The film is modelled by 6 periodic cells, with no surface, which were chosen from 7 for a low energy and a wide gap. First the learned potential PET-MAD-S 1.6 quenched them from the melt at about 70 K/ps, with springs to keep hot anions from pairing. r²SCAN then aged each by keeping whichever of over 100 local disturbances lowered it, and r²SCAN+rVV10 relaxed it to zero stress. Plain r²SCAN then relaxed its atoms once more. Each site is a random W atom of a cell. The film only relaxes about the defect, and isn't melted or annealed with it, so an impurity that was there during growth may be bonded otherwise. Our plane-wave PAW DFT code relaxed each charge at fixed volume and spin, first in r²SCAN (500 eV) from distorted starts and from the neighbouring charges' structures, and then in HSE06 (450 eV) from the best of those, at Γ. Spin–orbit coupling and zero-point motion are left out. Charged cells have Kumagai and Oba's correction, and vertical levels that of Gake et al., both in our own code, with the film's dielectric constants from perturbation theory in r²SCAN, at Γ in one to three of its cells.", "known_error": "In our tests, mostly on vacancies, H and main-group guests in oxides and nitrides, a site's thermodynamic level in HSE06 moved by 0.05 eV in VASP at the same structures (root mean square), by 0.2 in a cell four times as large, and by 0.2 with 60% more starts, which moved a mean of six sites by 0.1. Most hardly moved, and a few by 1 eV or more. Those starts moved HSE06's vertical levels by 0.4 eV, and formation energies in both HSE06 and r²SCAN by 0.2, apart from two sites in Si₃N₄. Where we compared them, HSE06's gaps of such cells lay from about 1.5 eV under measured ones (SiO₂ and AlN) to about 1 over (Nb₂O₅), so whether a level near an edge is in a real film's gap isn't settled.", "check_against_measurements": "In HSE06, eleven vertical levels in amorphous oxides were 0.9 eV from measured absorption, photoemission and detrapping energies (root mean square), which misses our bar of 0.6, though an absorption also has the attraction that these leave out. The error in a change was 1.2 eV, against 2.1 for predicting none. HSE06's thermodynamic levels in two silicate glasses failed against redox potentials in melts: under 80% of pairs were in order, and changes were worse than predicting none. A melt compensates each charge and these cells don't, and the errors follow the defect's charge, by about 1 eV for each unit.", "definitions": "A level is the Fermi level at which two relaxed charges are equal in energy, whatever barrier lies between them. A vertical level keeps the atoms of its first charge, and has no attraction between electron and hole. Each method's edges are its own highest filled and lowest empty levels of the same cell with nothing added. They can be tail states, and they and the film's own traps can lie on the miscoordinated atoms that a fast quench leaves. U is the level at which a charge gains an electron less that at which it loses one. It is given only at sites where every carrier is on or beside the defect, and the spin on the Mn changes in both steps with no bond between anions made or broken, so its mean needn't be the difference of the mean levels. A carrier counts as spread if under about half of it lies in a sphere of 15 atoms' volume. So small a cell can't hold a shallow, hydrogen-like state. A state with no unpaired electron is spin-restricted. Each method has its own state of each charge, which is the lowest that it found, except that one with a spread carrier has to be 0.7 eV lower to count, and one with a carrier trapped elsewhere 0.5 eV. Charges that weren't tried can be lower, as the film itself can trap further carriers. A bond is any contact within 0.45 Å of the covalent radii's sum that no third atom bridges at over 80°. Formation energies have the Fermi level at the method's own valence edge, and exchange atoms with δ-Mn and bcc W. They leave out what the glass itself gained, where undoing the defect shows a gain. If the Mn held all the change, its formal valence would be the charge plus 6. An atom's spin or share is that in its Voronoi cell.", "charges_tried": ["0", "−1", "−2", "−3", "−4"], "site": "4 of 6", "place_angstrom": [7.59, 1.82, 0.3], "bonds_of_the_W_that_was_there_in_r2scan": "O at 1.69, O at 1.83, O at 1.89, O at 1.90, O at 2.01 Å", "the_host_cells_atoms_by_number_of_bonds_in_r2scan": {"O": {"1": 19, "2": 57, "3": 5}, "W": {"4": 2, "5": 10, "6": 15}}, "structure_before_relaxing_made_from_the_r2scan_host": {"lattice_angstrom": [[11.431, 1.325, -2.055], [1.124, 13.928, 0.415], [-1.978, 0.511, 13.514]], "positions_angstrom": {"O1": [3.2, 6.25, 3.5], "O2": [7.05, 8.84, 0.23], "O3": [9.49, 2.51, 4.41], "O4": [0.54, 2.2, 6.27], "O5": [6.34, 2.39, -1.17], "O6": [10.69, 13.88, 4.27], "O7": [8.64, 14.05, 0.04], "O8": [5.62, 5.25, 11.25], "O9": [0.98, 9.41, 4.62], "O10": [8.27, 1.35, 2.01], "O11": [3.56, 6.27, 8.43], "O12": [8.55, 11.13, 5.32], "O13": [7.26, 13.14, 9.06], "O14": [10.4, 10.38, 7.37], "O15": [6.37, 2.67, 10.23], "O16": [5.33, 1.61, 7.97], "O17": [4.33, 9.61, 0.04], "O18": [4.48, 1.86, 2.09], "O19": [3.82, 9.11, 11.07], "O20": [3.67, 11.25, 3.36], "O21": [5.76, 5.22, 2.84], "O22": [-1.03, 11.6, 11.12], "O23": [11.24, 13.14, 6.63], "O24": [1.69, 2.3, 2.77], "O25": [0.17, 7.89, 0.88], "O26": [0.58, 6.69, 4.61], "O27": [1.44, 10.35, 10.63], "O28": [2.45, 7.39, 6.14], "O29": [1.41, 13.64, 7.34], "O30": [6.01, 12.01, 4.44], "O31": [4.66, 12.46, 0.79], "O32": [6.53, 11.62, 7.15], "O33": [4.87, 10.56, 9.06], "O34": [4.22, 13.76, 3.25], "O35": [3.7, 3.9, 9.62], "O36": [6.01, 10.63, 2.2], "O37": [5.68, 4.47, 7.84], "O38": [2.9, 1.15, 5.2], "O39": [2.17, 9.23, 2.4], "O40": [11.5, 11.4, 4.9], "O41": [1.48, 4.35, 5.12], "O42": [3.83, 5.21, 6.0], "O43": [-1.5, 8.32, 5.34], "O44": [10.07, 16.51, 0.05], "O45": [10.23, 1.67, 7.07], "O46": [4.93, 12.65, 12.96], "O47": [3.14, -0.08, 7.71], "O48": [6.78, 2.59, 3.75], "O49": [1.82, 11.63, 5.4], "O50": [3.94, 4.29, 1.57], "O51": [3.28, 2.9, 7.21], "O52": [2.55, 8.77, 8.72], "O53": [7.66, 11.94, 13.48], "O54": [3.45, 11.89, 10.87], "O55": [3.1, 14.53, 11.92], "O56": [1.32, 12.4, 12.23], "O57": [5.68, 14.54, 10.8], "O58": [2.41, 15.31, 9.29], "O59": [2.36, 11.25, 8.11], "O60": [0.99, 11.76, 2.71], "O61": [1.59, 10.38, 0.25], "O62": [7.95, 1.19, 8.62], "O63": [6.45, 11.77, 10.97], "O64": [7.92, 1.33, 5.91], "O65": [0.25, 7.52, 7.42], "O66": [6.55, 3.11, 1.23], "O67": [6.94, -0.07, 11.0], "O68": [8.9, 12.85, 7.01], "O69": [6.73, 13.31, 2.24], "O70": [5.19, 7.74, 2.18], "O71": [1.44, 5.14, 7.63], "O72": [2.03, 8.49, -1.16], "O73": [3.29, 6.58, 13.56], "O74": [4.15, 3.15, 4.1], "O75": [2.82, 6.93, 0.98], "O76": [1.2, 6.7, 9.9], "O77": [-1.05, 4.84, 6.06], "O78": [6.34, 14.09, 6.29], "O79": [-0.59, 3.18, 8.2], "O80": [7.76, 10.2, 9.12], "O81": [8.13, 13.72, 4.56], "W82": [-0.1, 1.39, 7.91], "W83": [6.54, 11.37, 9.06], "W84": [9.46, 15.22, 4.28], "W85": [5.48, 3.41, 2.76], "W86": [1.13, 11.89, 7.05], "W87": [3.16, 12.92, 12.4], "W88": [1.75, 8.44, 0.72], "W89": [5.01, 3.72, 10.87], "W90": [3.12, 1.65, 3.37], "W91": [6.05, 0.86, 9.54], "W92": [2.4, 5.95, 5.01], "W93": [10.13, 11.55, 6.18], "W94": [0.28, 10.89, 12.04], "W95": [0.15, 8.14, 5.63], "W96": [5.65, 9.17, 1.14], "W97": [1.84, 7.11, 8.4], "W98": [6.77, 12.91, 12.43], "W99": [3.19, 10.18, 9.94], "W100": [3.9, 1.12, 6.79], "W101": [1.99, 10.71, 3.57], "W102": [5.31, 12.41, 2.5], "W103": [9.91, 14.45, 7.63], "W104": [0.3, 4.03, 6.68], "W105": [4.0, 4.58, 7.75], "W106": [4.41, 6.02, 1.5], "W107": [7.2, 12.54, 5.62], "Mn108": [7.59, 1.82, 0.3]}}, "gap_in_hse06_ev": 3.85, "gap_in_r2scan_ev": 2.79, "levels": [{"charges": "0/−1", "above_valence_edge_in_hse06_ev": 1.97, "below_conduction_edge_in_hse06_ev": 1.88, "above_valence_edge_in_r2scan_ev": 0.78}, {"charges": "−1/−2", "above_valence_edge_in_hse06_ev": 1.55, "below_conduction_edge_in_hse06_ev": 2.31, "above_valence_edge_in_r2scan_ev": 1.26}, {"charges": "−2/−3", "above_valence_edge_in_hse06_ev": 2.29, "below_conduction_edge_in_hse06_ev": 1.56, "above_valence_edge_in_r2scan_ev": 2.16}, {"charges": "−3/−4", "above_valence_edge_in_hse06_ev": 3.47, "below_conduction_edge_in_hse06_ev": 0.39, "above_valence_edge_in_r2scan_ev": 3.06}, {"charges": "0/−2", "above_valence_edge_in_hse06_ev": 1.76, "below_conduction_edge_in_hse06_ev": 2.09, "above_valence_edge_in_r2scan_ev": 1.02}], "vertical_levels": [{"from_charge": "0", "to_charge": "−1", "above_valence_edge_in_hse06_ev": 3.83, "below_conduction_edge_in_hse06_ev": 0.03}, {"from_charge": "−1", "to_charge": "0", "above_valence_edge_in_hse06_ev": 0.1, "below_conduction_edge_in_hse06_ev": 3.76}, {"from_charge": "−1", "to_charge": "−2", "above_valence_edge_in_hse06_ev": 3.84, "below_conduction_edge_in_hse06_ev": 0.02}, {"from_charge": "−2", "to_charge": "−1", "above_valence_edge_in_hse06_ev": 0.07, "below_conduction_edge_in_hse06_ev": 3.79}, {"from_charge": "−2", "to_charge": "−3", "above_valence_edge_in_hse06_ev": 4.25, "below_conduction_edge_in_hse06_ev": -0.4, "notes_on_hse06": ["Here it lies within the conduction band."]}, {"from_charge": "−3", "to_charge": "−2", "above_valence_edge_in_hse06_ev": 0.7, "below_conduction_edge_in_hse06_ev": 3.16}, {"from_charge": "−4", "to_charge": "−3", "above_valence_edge_in_hse06_ev": 1.86, "below_conduction_edge_in_hse06_ev": 1.99}], "u_by_charge_in_hse06_ev": {"−2": 0.74, "−3": 1.18}, "states_in_hse06": [{"charge": "0", "unpaired_electrons": 3, "carriers": "on or beside the defect", "lowest_of_the_charges_tried_at_fermi_levels": "below 1.76 eV", "formation_energy_in_r2scan_ev": 4.88, "bonds_of_the_added_Mn": "O at 1.81, O at 1.86, O at 1.88, O at 1.89, O at 1.96, O at 2.10 Å", "new_bonds_between_anions": ["O7–O44 at 1.40 Å"], "atoms_with_most_spin": [{"atom": "Mn108", "spin": 3.08}, {"atom": "O44", "spin": -0.16, "from_the_added_atom_angstrom": 1.9, "bonds": "O at 1.40, Mn at 1.86, W at 2.39 Å"}], "other_minima": [{"uncorrected_energy_over_this_in_hse06_ev": 0.8, "unpaired_electrons": 3, "carriers": "some trapped elsewhere in the film"}, {"uncorrected_energy_over_this_in_hse06_ev": 0.84, "unpaired_electrons": 1}, {"uncorrected_energy_over_this_in_hse06_ev": 0.96, "unpaired_electrons": 1}, {"uncorrected_energy_over_this_in_hse06_ev": 1.06, "unpaired_electrons": 1}, {"uncorrected_energy_over_this_in_hse06_ev": 1.18, "unpaired_electrons": 3}], "unpaired_electrons_tried_in_either_method": [1, 3], "starts": {"HSE06": 7, "r²SCAN": 14}, "largest_force_ev_per_angstrom": 0.023, "relaxed_positions_of_atoms_that_moved_over_0.15_angstrom": {"O1": [3.41, 6.26, 3.72], "O2": [7.72, 8.65, 0.94], "O3": [9.58, 2.5, 4.27], "O5": [5.72, 2.19, -0.84], "O7": [8.5, 14.16, 0.03], "O8": [5.53, 4.72, 11.93], "O9": [1.25, 9.39, 4.67], "O10": [7.93, 1.34, 2.07], "O11": [3.37, 6.14, 8.68], "O15": [6.25, 2.5, 10.38], "O17": [5.38, 9.9, -0.06], "O18": [5.05, 1.92, 2.01], "O19": [3.77, 8.95, 11.0], "O21": [6.02, 5.55, 2.84], "O22": [-0.95, 11.71, 11.01], "O24": [2.16, 2.4, 2.41], "O25": [0.14, 7.68, 0.86], "O26": [0.75, 6.66, 4.65], "O28": [2.49, 7.33, 6.29], "O31": [4.74, 12.27, 0.96], "O34": [4.55, 13.9, 3.24], "O35": [3.83, 3.78, 9.9], "O36": [6.32, 10.64, 2.46], "O37": [5.72, 4.57, 8.11], "O38": [3.13, 1.43, 5.01], "O39": [2.07, 9.38, 2.29], "O42": [3.87, 5.16, 6.28], "O43": [-1.33, 8.37, 5.12], "O44": [9.14, 15.39, -0.15], "O47": [2.93, 0.06, 7.48], "O48": [6.98, 2.95, 3.84], "O50": [4.24, 4.49, 1.56], "O51": [3.29, 2.92, 7.38], "O54": [3.41, 11.68, 10.96], "O55": [2.92, 14.13, 12.1], "O56": [1.34, 11.96, 12.55], "O61": [1.17, 10.17, 0.03], "O66": [6.8, 3.45, 1.2], "O69": [6.89, 13.26, 2.18], "O70": [5.19, 7.97, 2.27], "O71": [1.22, 5.19, 7.61], "O72": [2.33, 8.4, -1.02], "O73": [3.32, 6.98, 13.6], "O74": [4.38, 3.35, 3.9], "O75": [2.83, 7.0, 1.18], "O76": [0.94, 6.75, 9.88], "O77": [-1.06, 4.63, 5.81], "W85": [5.85, 3.77, 2.75], "W87": [3.24, 12.55, 12.58], "W89": [4.85, 3.3, 11.35], "W90": [3.53, 1.81, 3.17], "W92": [2.56, 5.9, 5.17], "W94": [0.19, 10.76, 11.97], "W96": [6.18, 9.21, 1.35], "W97": [1.68, 7.05, 8.42], "W102": [5.49, 12.4, 2.6], "W105": [4.05, 4.54, 8.07], "W106": [4.52, 6.26, 1.56], "Mn108": [6.68, 1.72, 0.7]}}, {"charge": "−1", "unpaired_electrons": 2, "carriers": "on or beside the defect", "formation_energy_in_r2scan_ev": 5.65, "correction_included_in_hse06_ev": 0.11, "bonds_of_the_added_Mn": "O at 1.57, O at 1.77, O at 1.77, O at 1.89, O at 1.89 Å", "atoms_with_most_spin": [{"atom": "Mn108", "spin": 2.04}, {"atom": "O44", "spin": -0.19, "from_the_added_atom_angstrom": 1.6, "bonds": "Mn at 1.57 Å"}], "other_minima": [{"uncorrected_energy_over_this_in_hse06_ev": 0.08, "unpaired_electrons": 2}, {"uncorrected_energy_over_this_in_hse06_ev": 1.28, "unpaired_electrons": 2, "carriers": "some trapped elsewhere in the film"}], "unpaired_electrons_tried_in_either_method": [0, 2], "starts": {"HSE06": 4, "r²SCAN": 14}, "largest_force_ev_per_angstrom": 0.036, "relaxed_positions_of_atoms_that_moved_over_0.15_angstrom": {"O2": [7.81, 8.65, 1.03], "O8": [5.83, 5.24, 11.37], "O11": [3.4, 6.23, 8.41], "O17": [5.46, 9.8, -0.01], "O19": [3.75, 8.91, 10.92], "O20": [3.69, 11.06, 3.47], "O22": [-0.9, 11.74, 11.05], "O24": [1.67, 2.13, 2.79], "O25": [0.16, 7.54, 0.78], "O30": [5.99, 11.97, 4.67], "O31": [4.75, 12.15, 1.05], "O32": [6.58, 11.66, 7.31], "O34": [4.3, 13.65, 3.4], "O35": [3.91, 3.98, 9.65], "O36": [6.23, 10.5, 2.59], "O37": [5.73, 4.64, 7.74], "O39": [2.03, 9.25, 2.28], "O44": [9.93, 16.5, 0.24], "O46": [5.07, 12.61, 13.04], "O53": [7.83, 12.12, 13.53], "O54": [3.42, 11.64, 11.02], "O55": [2.93, 14.06, 12.2], "O56": [1.38, 11.85, 12.63], "O58": [2.34, 15.42, 9.19], "O60": [1.14, 11.85, 2.67], "O61": [1.16, 10.08, 0.02], "O69": [6.77, 13.18, 2.39], "O71": [1.2, 5.2, 7.52], "O72": [2.33, 8.35, -1.08], "O76": [1.05, 6.71, 9.82], "O77": [-1.21, 4.77, 5.87], "O79": [-0.73, 3.17, 8.05], "O80": [7.69, 10.21, 9.31], "W83": [6.52, 11.4, 9.25], "W87": [3.29, 12.49, 12.67], "W88": [1.66, 8.3, 0.71], "W89": [5.17, 3.75, 10.94], "W94": [0.2, 10.73, 11.98], "W96": [6.22, 9.1, 1.42], "W97": [1.7, 7.1, 8.33], "W98": [6.88, 13.12, 12.57], "W102": [5.4, 12.27, 2.73], "W104": [0.15, 4.04, 6.55], "W107": [7.23, 12.54, 5.78]}}, {"charge": "−2", "unpaired_electrons": 3, "carriers": "on or beside the defect", "lowest_of_the_charges_tried_at_fermi_levels": "above 1.76 eV and below 2.29 eV", "formation_energy_in_r2scan_ev": 6.92, "correction_included_in_hse06_ev": 0.29, "bonds_of_the_added_Mn": "O at 1.74, O at 1.83, O at 1.86, O at 1.87, O at 1.91 Å", "atoms_with_most_spin": [{"atom": "Mn108", "spin": 2.89}], "unpaired_electrons_tried_in_either_method": [1, 3], "starts": {"HSE06": 3, "r²SCAN": 13}, "largest_force_ev_per_angstrom": 0.03, "relaxed_positions_of_atoms_that_moved_over_0.15_angstrom": {"O1": [3.28, 6.18, 3.67], "O2": [7.75, 8.55, 1.28], "O5": [6.06, 2.45, -0.98], "O6": [10.73, 13.84, 4.13], "O8": [5.63, 5.3, 11.48], "O9": [1.15, 9.37, 4.62], "O10": [8.11, 1.36, 1.98], "O11": [3.29, 6.06, 8.57], "O17": [5.48, 9.78, 0.02], "O18": [4.75, 1.97, 1.94], "O19": [3.82, 8.83, 10.87], "O21": [5.86, 5.38, 3.09], "O22": [-0.84, 11.74, 10.99], "O24": [1.93, 2.17, 2.44], "O25": [0.12, 7.47, 0.85], "O27": [1.37, 10.11, 10.53], "O28": [2.35, 7.31, 6.25], "O30": [6.0, 11.96, 4.61], "O31": [4.74, 12.16, 1.0], "O34": [4.57, 13.76, 3.28], "O35": [4.06, 3.79, 9.83], "O36": [6.08, 10.41, 2.51], "O37": [5.72, 4.64, 7.88], "O38": [3.1, 1.33, 5.06], "O39": [1.89, 9.43, 2.21], "O42": [3.72, 5.12, 6.2], "O43": [-1.42, 8.38, 5.16], "O44": [9.55, 16.51, -0.25], "O47": [3.04, 0.04, 7.54], "O50": [4.28, 4.67, 1.43], "O52": [2.46, 8.63, 8.64], "O53": [7.79, 12.15, 13.52], "O54": [3.36, 11.5, 11.01], "O55": [2.78, 13.9, 12.12], "O56": [1.33, 11.64, 12.67], "O60": [0.98, 11.95, 2.8], "O61": [0.96, 9.95, -0.16], "O65": [0.1, 7.57, 7.38], "O66": [6.77, 3.41, 1.29], "O69": [6.94, 12.97, 2.25], "O70": [5.15, 7.94, 2.82], "O71": [1.07, 5.19, 7.52], "O72": [2.38, 8.25, -0.99], "O73": [3.5, 7.56, 14.1], "O74": [4.16, 3.3, 3.85], "O75": [2.86, 7.09, 1.3], "O76": [0.92, 6.71, 9.85], "O77": [-1.24, 4.6, 5.78], "O79": [-0.75, 3.13, 8.05], "O80": [7.75, 10.29, 9.26], "W83": [6.52, 11.43, 9.24], "W84": [9.47, 15.13, 4.16], "W85": [5.71, 3.6, 2.75], "W87": [3.24, 12.38, 12.67], "W88": [1.55, 8.35, 0.73], "W89": [5.31, 3.65, 11.35], "W90": [3.38, 1.68, 3.15], "W92": [2.45, 5.83, 5.17], "W94": [0.19, 10.59, 11.89], "W96": [6.1, 8.87, 1.42], "W97": [1.64, 7.02, 8.37], "W98": [6.84, 13.15, 12.56], "W99": [3.19, 10.0, 9.86], "W102": [5.51, 12.19, 2.66], "W104": [0.13, 3.97, 6.53], "W105": [4.07, 4.45, 8.1], "W106": [4.47, 6.37, 1.9], "Mn108": [7.22, 1.89, 0.37]}}, {"charge": "−3", "unpaired_electrons": 4, "carriers": "on or beside the defect", "lowest_of_the_charges_tried_at_fermi_levels": "above 2.29 eV and below 3.47 eV", "formation_energy_in_r2scan_ev": 9.07, "correction_included_in_hse06_ev": 0.49, "bonds_of_the_added_Mn": "O at 1.88, O at 1.88, O at 1.91, O at 1.91, O at 2.18 Å", "atoms_with_most_spin": [{"atom": "Mn108", "spin": 3.72}], "other_minima": [{"uncorrected_energy_over_this_in_hse06_ev": 0.08, "unpaired_electrons": 4}], "unpaired_electrons_tried_in_either_method": [0, 2, 4], "starts": {"HSE06": 4, "r²SCAN": 17}, "largest_force_ev_per_angstrom": 0.008, "relaxed_positions_of_atoms_that_moved_over_0.15_angstrom": {"O1": [3.23, 6.22, 3.65], "O2": [7.75, 8.52, 1.33], "O5": [6.24, 2.56, -1.03], "O8": [5.7, 5.46, 11.28], "O9": [1.14, 9.39, 4.62], "O10": [8.12, 1.4, 2.04], "O11": [3.26, 6.06, 8.53], "O17": [5.51, 9.78, 0.02], "O18": [4.73, 1.99, 1.98], "O19": [3.84, 8.81, 10.85], "O21": [5.8, 5.4, 3.14], "O22": [-0.82, 11.73, 10.99], "O24": [1.89, 2.15, 2.46], "O25": [0.11, 7.49, 0.87], "O27": [1.39, 10.1, 10.52], "O28": [2.32, 7.34, 6.22], "O30": [6.02, 11.94, 4.59], "O31": [4.74, 12.15, 1.0], "O34": [4.58, 13.76, 3.28], "O35": [4.14, 3.82, 9.79], "O36": [6.09, 10.42, 2.51], "O37": [5.74, 4.67, 7.82], "O38": [3.06, 1.29, 5.07], "O39": [1.89, 9.45, 2.21], "O42": [3.69, 5.13, 6.15], "O43": [-1.44, 8.44, 5.18], "O44": [9.89, 16.86, -0.32], "O47": [3.01, 0.04, 7.57], "O48": [6.76, 2.69, 3.88], "O50": [4.24, 4.68, 1.46], "O52": [2.47, 8.65, 8.63], "O53": [7.8, 12.15, 13.53], "O54": [3.38, 11.49, 11.01], "O55": [2.76, 13.88, 12.11], "O56": [1.35, 11.6, 12.68], "O58": [2.28, 15.44, 9.27], "O60": [0.99, 11.97, 2.81], "O61": [0.96, 9.95, -0.17], "O65": [0.09, 7.61, 7.37], "O66": [6.72, 3.47, 1.35], "O69": [6.95, 12.99, 2.24], "O70": [5.13, 7.97, 2.83], "O71": [1.02, 5.22, 7.47], "O72": [2.36, 8.24, -1.0], "O73": [3.51, 7.55, 14.13], "O74": [4.1, 3.29, 3.89], "O75": [2.85, 7.11, 1.29], "O76": [0.91, 6.72, 9.82], "O77": [-1.29, 4.59, 5.75], "O79": [-0.77, 3.16, 8.03], "O80": [7.8, 10.3, 9.25], "W83": [6.54, 11.43, 9.26], "W85": [5.68, 3.61, 2.8], "W87": [3.26, 12.36, 12.66], "W88": [1.54, 8.37, 0.73], "W89": [5.64, 3.77, 11.49], "W90": [3.35, 1.68, 3.17], "W92": [2.43, 5.84, 5.16], "W94": [0.21, 10.57, 11.87], "W96": [6.1, 8.87, 1.44], "W97": [1.65, 7.03, 8.34], "W98": [6.85, 13.16, 12.57], "W99": [3.21, 9.99, 9.84], "W102": [5.52, 12.21, 2.65], "W104": [0.1, 3.99, 6.48], "W105": [4.1, 4.43, 8.14], "W106": [4.45, 6.38, 1.93], "W107": [7.2, 12.53, 5.77], "Mn108": [7.23, 1.91, 0.43]}}, {"charge": "−4", "unpaired_electrons": 5, "carriers": "on or beside the defect", "lowest_of_the_charges_tried_at_fermi_levels": "above 3.47 eV", "formation_energy_in_r2scan_ev": 12.13, "correction_included_in_hse06_ev": 0.75, "bonds_of_the_added_Mn": "O at 2.04, O at 2.07, O at 2.08, O at 2.09, O at 2.24 Å", "atoms_with_most_spin": [{"atom": "Mn108", "spin": 4.59}], "other_minima": [{"uncorrected_energy_over_this_in_hse06_ev": 0.38, "unpaired_electrons": 5, "carriers": "some trapped elsewhere in the film"}, {"uncorrected_energy_over_this_in_hse06_ev": 0.46, "unpaired_electrons": 3, "carriers": "some trapped elsewhere in the film"}], "unpaired_electrons_tried_in_either_method": [1, 3, 5], "starts": {"HSE06": 3, "r²SCAN": 19}, "largest_force_ev_per_angstrom": 0.046, "relaxed_positions_of_atoms_that_moved_over_0.15_angstrom": {"O2": [7.51, 8.79, 0.92], "O5": [6.22, 2.89, -1.21], "O8": [5.79, 5.58, 11.13], "O9": [1.25, 9.42, 4.75], "O10": [8.39, 1.47, 2.14], "O12": [8.6, 11.23, 5.16], "O13": [7.14, 13.07, 8.96], "O14": [10.3, 10.35, 7.23], "O15": [6.42, 2.51, 10.19], "O17": [4.97, 9.81, -0.07], "O18": [4.77, 2.09, 2.0], "O19": [3.92, 8.98, 10.87], "O20": [3.58, 11.46, 3.37], "O21": [5.8, 5.47, 3.03], "O22": [-1.07, 11.39, 11.08], "O24": [1.87, 2.34, 2.53], "O27": [1.44, 10.15, 10.59], "O33": [4.83, 10.59, 8.91], "O34": [4.56, 13.93, 3.19], "O35": [4.3, 3.88, 9.62], "O37": [5.93, 4.69, 7.66], "O38": [3.09, 1.37, 5.06], "O39": [2.09, 9.37, 2.42], "O43": [-1.34, 8.4, 5.21], "O44": [9.96, 16.9, -0.49], "O46": [4.99, 12.41, 12.93], "O47": [2.98, 0.12, 7.58], "O48": [6.8, 2.74, 3.85], "O50": [4.28, 4.68, 1.33], "O51": [3.43, 2.99, 7.21], "O54": [3.43, 11.68, 10.87], "O55": [3.12, 14.19, 12.02], "O56": [1.32, 12.18, 12.21], "O58": [2.23, 15.44, 9.38], "O60": [0.88, 11.83, 2.82], "O62": [7.98, 1.02, 8.7], "O64": [7.82, 1.38, 6.06], "O66": [6.85, 3.58, 1.33], "O67": [6.93, -0.23, 10.88], "O69": [6.9, 13.13, 2.11], "O70": [5.1, 8.04, 2.7], "O71": [1.17, 5.16, 7.64], "O72": [2.12, 8.37, -1.05], "O73": [3.42, 7.59, 14.0], "O74": [4.08, 3.45, 3.85], "O75": [2.82, 7.09, 1.21], "O77": [-1.16, 4.75, 5.91], "O79": [-0.77, 3.2, 8.12], "W85": [5.76, 3.63, 2.67], "W87": [3.21, 12.59, 12.52], "W89": [5.64, 3.89, 11.37], "W90": [3.34, 1.87, 3.24], "W92": [2.52, 5.85, 5.08], "W94": [0.28, 10.73, 11.93], "W96": [5.87, 9.03, 1.27], "W105": [4.28, 4.51, 7.99], "W106": [4.5, 6.36, 1.84]}}]}